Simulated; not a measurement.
{"formula": "Zr4Nb2C3S3", "space_group": "C2/c", "property": "orbital make-up of the electronic states", "method": {"name": "r²SCAN, with Löwdin's projections of the states", "program": "our DFT code", "known_error": "In our tests on 61 crystals, our DFT code and VASP agreed within 0.05 eV on a centre and 1 point on a share nine times in ten, but another choice of orbitals often changes a share by 10 to 60% of itself, and typically moves a centre by 0.1 eV, or by 0.3 for an early metal's d and 0.7 for a metal's p."}, "notes": ["Our DFT code projects the states on free atoms' orbitals, made orthogonal by Löwdin's method, and our own script averages over energy, so counts and shares are approximate.", "A shell's centre is the mean energy of the middle 80% of its filled states, over all its element's atoms, and its marks are the means around their 10% and 90% points. Its count includes its share of the bonds, so a formally empty shell has one too.", "Energies are from the Fermi level, and states are counted down to −17 eV. A shell may have gaps between its marks, so its centre is a mean and needn't be a level. Weight in a distant band can pull a mark far out, and the centre too.", "Densities of states are of both spins, and are converged to about 5%, except beside narrow peaks and in dips. Those at the Fermi level are averaged over about 0.1 eV, so beside a steep edge they take in its tail.", "The rest of the states lies in shells that aren't named, such as most elements' outer s, or in no orbital, as between the atoms. Most metals' empty p shells aren't projected on, so their neighbours' counts and shares take in part of that weight."], "values": {"filled_shells": {"Zr 4d": {"electrons_per_atom": 3.0, "centre_eV": -3.88, "lower_mark_eV": null, "upper_mark_eV": -0.7}, "Nb 4d": {"electrons_per_atom": 4.0, "centre_eV": -3.64, "lower_mark_eV": null, "upper_mark_eV": -0.7}, "C 2p": {"electrons_per_atom": 3.3, "centre_eV": -4.03, "lower_mark_eV": -5.4, "upper_mark_eV": -3.0}, "S 3p": {"electrons_per_atom": 4.6, "centre_eV": -5.34, "lower_mark_eV": -6.9, "upper_mark_eV": -3.3}}, "states_at_the_fermi_level_per_eV_per_atom": 0.37, "mean_states_per_eV_per_atom_in_ranges_from_the_fermi_level": {"−1.5 to 0 eV": 0.27, "−0.3 to 0 eV": 0.37, "0 to 0.3 eV": 0.36, "0 to 1.5 eV": 0.46}, "shares_at_the_fermi_level_percent": {"Zr 4d": 52, "Nb 4d": 33, "S 3p": 6, "C 2p": 5, "the rest": 4}, "states_at_the_fermi_level_per_eV_per_atom_of_its_element": {"Zr 4d": 0.58, "Nb 4d": 0.73, "C 2p": 0.066, "S 3p": 0.087}}, "structure": {"cell": {"a": 10.169, "b": 5.88, "c": 12.42, "beta": 105.75}, "sites": [["Zr", "8f", 0.1175, 0.0817, 0.1019], ["Zr", "8f", 0.2151, 0.0838, 0.398], ["Nb", "8f", 0.0545, 0.4153, 0.9091], ["C", "4c", 0.25, 0.25, 0], ["C", "8f", 0.0825, 0.2521, 0.5], ["S", "4e", 0, 0.9039, 0.25], ["S", "8f", 0.1606, 0.4225, 0.2496]], "relaxed_in": "r²SCAN", "starting_structure": "a calculated one from the Open Quantum Materials Database"}, "ground_state": {"method": "r²SCAN", "program": "our DFT code", "energy_above_hull_meV_per_atom": 20, "magnetic_order": "none"}, "notes_on_the_results": {"notes": ["Part of Zr 4d lies far down, among the s bands, which pull its lower mark down to −9.8 eV, so that isn't given as a value.", "Part of Nb 4d lies far down, among the s bands, which pull its lower mark down to −8.8 eV, so that isn't given as a value.", "Within 1.5 eV of the Fermi level the density of states, per eV and atom and averaged over about 0.1 eV, is highest (0.68) at the upper end of that range. Within 1.5 eV of the Fermi level it is lowest (0.15) at −0.75 eV."]}, "run_times": {"this_property": ["Our DFT code, r²SCAN single point with density of states (24 atoms, 147 k-points, 1,014-point k-mesh for the density of states): 79 s on 16 vCPUs (AMD EPYC)."]}}